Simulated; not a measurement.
{"formula": "ZrMnGe", "space_group": "P4/nmm", "property": "optical response and colour of a metal", "method": {"name": "r²SCAN", "program": "dft", "known_error": "In our tests on 21 metals, its reflectance near 633 nm missed the measured one by 4 percentage points in the median, but by 19 to 28 in copper, TiN and AuAl₂, and in an earlier test by 38 in VN."}, "notes": ["The spectrum is that of independent particles, without local fields or spin–orbit coupling. The free electrons' damping isn't calculated, but taken as 0.1 eV. The transitions between bands are smeared by 0.1 eV, and their lifetimes, which would smooth peaks and dips, are left out.", "A reflectance is a flat surface's at normal incidence, and the colour is that of its mirror reflection in daylight. They and ε are means over polarisations. The film is free-standing and has that mean ε, and the sunlight is AM1.5G. The sphere is far smaller than the wavelength, and a value for a range is a mean over photon energy.", "These are the figures of the magnetic order that is given, and can change much with that order. The plasma energy and colour can be far off if the moments are false.", "The lowest plasmon is taken as the first energy at which ε₁ rises through zero with an ε₂ under 2, or under 5 if that zero is sharp. The strongest peak of energy loss can lie far higher. Over 8 eV ε₁ often grazes zero, so the plasmon can be many eV wide, and another zero could have counted. Its energy hasn't been tested against measurement.", "The remaining notes are on the crystal's structure and ground state.", "r²SCAN can give a metal moments that are too large, or that the real one lacks, and can choose the wrong order.", "r²SCAN's large moments on Mn made several metals' volumes over 5% too large in our tests."], "caution": "The crystal's structure or ground state is in some doubt; see the notes after the results.", "structure": {"origin_choice": 2, "cell": {"a": 3.862, "c": 7.022}, "sites": [["Zr", "2c", 0.25, 0.25, 0.3475], ["Mn", "2a", 0.75, 0.25, 0], ["Ge", "2c", 0.25, 0.25, 0.7472]], "relaxed_in": "r²SCAN", "starting_structure": "a calculated one from the Open Quantum Materials Database"}, "values": {"unscreened_plasma_energy_of_free_electrons_eV": 3.59, "least_unscreened_plasma_energy_over_polarisations_eV": 2.93, "polarisation_of_plasmon_and_onset": "across c", "lowest_plasmon_eV": 17.2, "interband_onset_eV": null, "reflectance_percent": {"450 nm": 46, "550 nm": 49, "633 nm": 51, "650 nm": 52}, "permittivity_at_633_nm": {"ε1": 1.9, "ε2": 19}, "interband_ε2": {"0.5 eV": 22, "0.75 eV": 22, "1 eV": 26, "1.25 eV": 25, "1.5 eV": 25, "2 eV": 18, "3 eV": 14, "5 eV": 8.3}, "colour_CIELAB": {"L*": 75, "a*": 2, "b*": 3, "C*": 3}, "sunlight_absorbed_by_an_opaque_piece_percent": 48, "daylight_through_a_10_nm_film_percent": 27, "width_of_hyperbolic_range_eV": 0.0, "absorption_of_a_small_sphere_in_water_um2_per_um3": {"400 to 700 nm": 15, "700 to 1350 nm": 5.0}, "mean_interband_ε2_from_800_to_2500_nm": 24}, "ground_state": {"method": "r²SCAN", "program": "dft", "energy_above_hull_meV_per_atom": 43, "magnetic_order": "ferromagnetic"}, "notes_on_the_results": {"notes": ["The free electrons' plasma energy is 3.59 eV (3.9 across c and 2.9 along c). The plasmon is given for light polarised across c, where the crystal conducts best. That polarisation's ε₁ first rises through zero at 0.78 eV, but with an ε₂ of 24 that is too damped to count as a plasmon. The lowest zero that is sharp, or has little loss, is the plasmon at 17.20 eV.", "Up to 8 eV, the mean ε₂ of the transitions between bands has local peaks of 26 at 1.4 eV and 11 at 6.7 eV. For light polarised across c, the ε₂ of the transitions between bands is already over 1 at 0.3 eV, the lowest energy that is looked at, so no onset is given. A clear window, in which it stays under 1 just above the plasmon, is looked for only where the plasmon lies under 5 eV.", "At 633 nm, by axis, ε is 4.9 + 18i across c and −4.2 + 21i along c. Depending on the polarisation, it reflects 48% across c and 58% along c, a contrast of 11 points by the unrounded values.", "The absorption of a small sphere of it in water has no strong, clear peak between 0.5 and 5 eV, but rises to 47 μm² per μm³ by 5 eV. The sphere's plasmon needs ε₁ near −3.5 and a small ε₂.", "From 1.70 eV to 2.34 eV, ε₁ is negative for one polarisation and positive for another, and that is the widest of several such stretches. But to count as hyperbolic it has to be larger in size than ε₂ in both, and no such range is 0.05 eV wide. Within that stretch it comes nearest at 1.96 eV, where ε is 4.9 + 18i across c and −4.2 + 21i along c.", "The remaining notes are on the crystal's structure and ground state.", "The crystal lies 43 meV per atom above another structure of this formula, one built by analogy with a form of HfMnGe, in space group P-62m.", "Another structure of this formula, one from the Materials Project in space group Pnma, lies 38 meV per atom below the crystal."]}, "run_times": {"this_property": ["r²SCAN single point with independent-particle optics (6 atoms, 1,024 k-points, 98 bands, k·p interpolation between the k-points, spin-polarised): 2.4 min on 4 vCPUs (AMD EPYC)."]}}